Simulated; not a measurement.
{"formula": "BaIn2ZrF8", "space_group": "P2/m", "property": "infrared spectrum", "method": {"name": "r²SCAN, from the harmonic vibrations at Γ and the Born charges", "program": "dft", "known_error": "In our tests of r²SCAN on 200 measured infrared and Raman lines of 41 crystals, half of the frequencies were within 1.6% and nine in ten within 7%, soft ones worst, but no intensity was compared with a measurement."}, "notes": ["By symmetry, the optical modes are 8Ag + 7Bg, seen in Raman spectra alone; and 7Au + 11Bu, seen in infrared spectra alone.", "Only a few kinds of bond are examined in naming a mode's motion, so it may also stretch others.", "The lines are at their harmonic, transverse frequencies, and a negative one is imaginary. Stability away from Γ wasn't calculated. Intensities are areas, averaged over directions and for a mole of the formula as it's written. A relative one has the largest as 100, and is null where symmetry forbids the line. Brackets give the direction of the field that is absorbed. Only the main shares of the kinetic energy are given.", "The remaining notes are on the crystal's structure and ground state.", "The gap of a halide in r²SCAN is typically 25 to 35% too narrow, by our tests."], "caution": "Some of these results are doubtful; see the notes after them.", "structure": {"cell": {"a": 4.401, "b": 7.918, "c": 6.483, "beta": 93.52}, "sites": [["Ba", "1a", 0, 0, 0], ["In", "2l", 0.5, 0.2493, 0.5], ["Zr", "1b", 0, 0.5, 0], ["F", "2m", 0.4981, 0, 0.2471], ["F", "2n", 0.389, 0.5, 0.1775], ["F", "4o", 0.101, 0.3014, 0.8141]], "relaxed_in": "r²SCAN", "starting_structure": "a calculated one from the Alexandria database"}, "values": {"infrared_active_lines": 18, "strongest_line_cm-1": null, "as_calculated_for_the_unstable_structure": {"strongest_line_cm-1": 482, "its_intensity_km_per_mol": 825, "total_intensity_km_per_mol": 4057, "highest_polar_longitudinal_frequency_cm-1": 557, "lines": [{"frequency_cm-1": -110, "symmetry": "Bu (⊥ b)", "relative_intensity": 18, "raman_active": false, "kinetic_energy": "F 80%, Zr 19%", "motion": "bends ZrF₆ groups"}, {"frequency_cm-1": -44, "symmetry": "Bg", "relative_intensity": null, "raman_active": true, "kinetic_energy": "In 80%, F 20%"}, {"frequency_cm-1": 27, "symmetry": "Au (∥ b)", "relative_intensity": 19, "raman_active": false, "kinetic_energy": "In 62%, F 19%"}, {"frequency_cm-1": 40, "symmetry": "Bg", "relative_intensity": null, "raman_active": true, "kinetic_energy": "In 99%"}, {"frequency_cm-1": 41, "symmetry": "Bu (⊥ b)", "relative_intensity": 7, "raman_active": false, "kinetic_energy": "F 41%, Ba 26%, Zr 26%", "motion": "shifts ZrF₆ groups"}, {"frequency_cm-1": 52, "symmetry": "Bu (⊥ b)", "relative_intensity": 35, "raman_active": false, "kinetic_energy": "F 34%, Zr 28%, In 25%", "motion": "shifts ZrF₆ groups"}, {"frequency_cm-1": 58, "symmetry": "Bu (⊥ b)", "relative_intensity": 0, "raman_active": false, "kinetic_energy": "In 55%, Ba 34%"}, {"frequency_cm-1": 88, "symmetry": "Bu (⊥ b)", "relative_intensity": 4, "raman_active": false, "kinetic_energy": "Ba 51%, In 30%, F 16%"}, {"frequency_cm-1": 90, "symmetry": "Ag", "relative_intensity": null, "raman_active": true, "kinetic_energy": "In 96%"}, {"frequency_cm-1": 107, "symmetry": "Bu (⊥ b)", "relative_intensity": 25, "raman_active": false, "kinetic_energy": "F 95%"}, {"frequency_cm-1": 108, "symmetry": "Bg", "relative_intensity": null, "raman_active": true, "kinetic_energy": "F 99%", "motion": "turns ZrF₆ groups"}, {"frequency_cm-1": 115, "symmetry": "Au (∥ b)", "relative_intensity": 48, "raman_active": false, "kinetic_energy": "Ba 50%, F 49%"}, {"frequency_cm-1": 118, "symmetry": "Ag", "relative_intensity": null, "raman_active": true, "kinetic_energy": "F 98%", "motion": "turns ZrF₆ groups"}, {"frequency_cm-1": 119, "symmetry": "Bg", "relative_intensity": null, "raman_active": true, "kinetic_energy": "F 81%, In 19%"}, {"frequency_cm-1": 144, "symmetry": "Au (∥ b)", "relative_intensity": 0, "raman_active": false, "kinetic_energy": "F 85%", "motion": "bends ZrF₆ groups"}, {"frequency_cm-1": 161, "symmetry": "Au (∥ b)", "relative_intensity": 21, "raman_active": false, "kinetic_energy": "F 84%"}, {"frequency_cm-1": 167, "symmetry": "Ag", "relative_intensity": null, "raman_active": true, "kinetic_energy": "F 99%"}, {"frequency_cm-1": 172, "symmetry": "Bu (⊥ b)", "relative_intensity": 14, "raman_active": false, "kinetic_energy": "F 76%", "motion": "bends ZrF₆ groups"}, {"frequency_cm-1": 174, "symmetry": "Bg", "relative_intensity": null, "raman_active": true, "kinetic_energy": "F 100%", "motion": "turns ZrF₆ groups"}, {"frequency_cm-1": 180, "symmetry": "Bu (⊥ b)", "relative_intensity": 31, "raman_active": false, "kinetic_energy": "F 82%"}, {"frequency_cm-1": 213, "symmetry": "Bg", "relative_intensity": null, "raman_active": true, "kinetic_energy": "F 100%", "motion": "bends ZrF₆ groups"}, {"frequency_cm-1": 214, "symmetry": "Ag", "relative_intensity": null, "raman_active": true, "kinetic_energy": "F 100%"}, {"frequency_cm-1": 231, "symmetry": "Au (∥ b)", "relative_intensity": 14, "raman_active": false, "kinetic_energy": "F 93%", "motion": "bends ZrF₆ groups"}, {"frequency_cm-1": 239, "symmetry": "Bu (⊥ b)", "relative_intensity": 20, "raman_active": false, "kinetic_energy": "F 70%, Zr 29%", "motion": "bends ZrF₆ groups"}, {"frequency_cm-1": 267, "symmetry": "Au (∥ b)", "relative_intensity": 9, "raman_active": false, "kinetic_energy": "F 75%, Zr 24%", "motion": "bends ZrF₆ groups"}, {"frequency_cm-1": 297, "symmetry": "Ag", "relative_intensity": null, "raman_active": true, "kinetic_energy": "F 100%", "motion": "bends ZrF₆ groups"}, {"frequency_cm-1": 306, "symmetry": "Ag", "relative_intensity": null, "raman_active": true, "kinetic_energy": "F 100%", "motion": "bends ZrF₆ groups"}, {"frequency_cm-1": 398, "symmetry": "Bu (⊥ b)", "relative_intensity": 64, "raman_active": false, "kinetic_energy": "F 78%, Zr 21%", "motion": "stretches Zr–F antisymmetrically"}, {"frequency_cm-1": 409, "symmetry": "Bg", "relative_intensity": null, "raman_active": true, "kinetic_energy": "F 100%", "motion": "stretches Zr–F antisymmetrically"}, {"frequency_cm-1": 448, "symmetry": "Ag", "relative_intensity": null, "raman_active": true, "kinetic_energy": "F 100%", "motion": "stretches Zr–F antisymmetrically"}, {"frequency_cm-1": 473, "symmetry": "Au (∥ b)", "relative_intensity": 62, "raman_active": false, "kinetic_energy": "F 69%, Zr 31%", "motion": "stretches Zr–F antisymmetrically"}, {"frequency_cm-1": 482, "symmetry": "Bu (⊥ b)", "relative_intensity": 100, "raman_active": false, "kinetic_energy": "F 71%, Zr 29%", "motion": "stretches Zr–F antisymmetrically"}, {"frequency_cm-1": 550, "symmetry": "Ag", "relative_intensity": null, "raman_active": true, "kinetic_energy": "F 100%", "motion": "stretches Zr–F symmetrically"}]}}, "ground_state": {"method": "r²SCAN", "program": "dft", "energy_above_hull_meV_per_atom": 141, "magnetic_order": "none"}, "notes_on_the_results": {"notes": ["No line or strength counts as a value, since the structure is unstable.", "The Born charges, as means over directions and each element's atoms, are 2.74 for Ba, 1.79 for In, 5.09 for Zr and −1.43 for F. A line's dipole needn't follow from the mean Born charges, since their principal values run from 0.94 to 2.34 for In and from −2.33 to −0.88 for F.", "An imaginary frequency means that in r²SCAN the crystal would distort along that vibration. Moving the atoms along the vibration at 110i cm⁻¹ would lower the space group to Pm."]}, "run_times": {"this_property": ["r²SCAN DFPT Γ-point phonons, permittivity and Born charges with their ground state (12 atoms, 72 k-points, further k-points of its own for the field's response): 73 s on 16 vCPUs (Intel Xeon)."]}}